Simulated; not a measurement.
{"formula": "HfZr2Ni3PdAs4", "space_group": "Pm", "property": "electric field gradients and quadrupole couplings", "method": {"name": "r²SCAN", "program": "our DFT code", "known_error": "In our tests on 74 crystals, 83 quadrupole couplings of various elements lay typically 10% from the measured ones, and within 25% four times in five, though small ones can be far off."}, "notes": ["The gradients are for atoms at rest. Vzz is the tensor's principal value of largest size. A coupling is the size of eQVzz/h, for the isotope's tabulated quadrupole moment Q (Stone, IAEA, INDC(NDS)-0833, 2021). A site's number counts its element's sites in the structure's order.", "Spin–orbit coupling is left out, which can move the gradients at and beside Hf. In our tests it moved some heavy elements' by next to nothing, and Bi's in Bi₂Se₃ by over half."], "caution": "Some of these results are doubtful; see the notes after them.", "structure": {"cell": {"a": 6.477, "b": 3.847, "c": 7.272, "beta": 91.26}, "sites": [["Hf", "1a", 0, 0, 0], ["Zr", "1a", 0.4913, 0, 0.8584], ["Zr", "1b", 0.5502, 0.5, 0.4772], ["Ni", "1a", 0.4063, 0, 0.2259], ["Ni", "1a", 0.8767, 0, 0.6175], ["Ni", "1b", 0.6604, 0.5, 0.1121], ["Pd", "1b", 0.1682, 0.5, 0.7287], ["As", "1a", 0.2543, 0, 0.5236], ["As", "1a", 0.7856, 0, 0.2973], ["As", "1b", 0.2807, 0.5, 0.0777], ["As", "1b", 0.7814, 0.5, 0.7986]], "relaxed_in": "r²SCAN", "starting_structure": "a calculated one from the Open Quantum Materials Database"}, "values": {"sites": {"Hf": {"Vzz_1e21_V_per_m2": -9.75, "asymmetry": 0.68, "isotope": "177Hf", "quadrupole_coupling_size_MHz": 795, "highest_NQR_line_MHz": 162}, "Zr1": {"Vzz_1e21_V_per_m2": -3.58, "asymmetry": 0.01, "isotope": "91Zr", "quadrupole_coupling_size_MHz": 15.2, "highest_NQR_line_MHz": 4.57}, "Zr2": {"Vzz_1e21_V_per_m2": 5.76, "asymmetry": 0.87, "isotope": "91Zr", "quadrupole_coupling_size_MHz": 24.5, "highest_NQR_line_MHz": 6.62}, "Ni1": {"Vzz_1e21_V_per_m2": -1.59, "asymmetry": 0.14, "isotope": "61Ni", "quadrupole_coupling_size_MHz": 6.24, "highest_NQR_line_MHz": 3.13}, "Ni2": {"Vzz_1e21_V_per_m2": 0.71, "asymmetry": 0.24, "isotope": "61Ni", "quadrupole_coupling_size_MHz": 2.77, "highest_NQR_line_MHz": 1.4}, "Ni3": {"Vzz_1e21_V_per_m2": 4.13, "asymmetry": 0.33, "isotope": "61Ni", "quadrupole_coupling_size_MHz": 16.2, "highest_NQR_line_MHz": 8.23}, "Pd": {"Vzz_1e21_V_per_m2": null}, "As1": {"Vzz_1e21_V_per_m2": -2.29, "asymmetry": 0.69, "Vzz_axis": "along b", "isotope": "75As", "quadrupole_coupling_size_MHz": 17.2, "highest_NQR_line_MHz": 9.25}, "As2": {"Vzz_1e21_V_per_m2": -14.7, "asymmetry": 0.8, "Vzz_axis": "towards a neighbouring Hf", "isotope": "75As", "quadrupole_coupling_size_MHz": 110, "highest_NQR_line_MHz": 60.7}, "As3": {"Vzz_1e21_V_per_m2": 12.0, "asymmetry": 0.05, "Vzz_axis": "at 58° to its shortest bond (to Ni)", "isotope": "75As", "quadrupole_coupling_size_MHz": 90.1, "highest_NQR_line_MHz": 45.1}, "As4": {"Vzz_1e21_V_per_m2": 5.0, "asymmetry": 0.22, "Vzz_axis": "at 53° to its shortest bond (to Ni)", "isotope": "75As", "quadrupole_coupling_size_MHz": 37.6, "highest_NQR_line_MHz": 18.9}}}, "ground_state": {"method": "r²SCAN", "program": "our DFT code", "energy_above_hull_meV_per_atom": 42, "magnetic_order": "none"}, "notes_on_the_results": {"notes": ["In 10²¹ V/m², Vzz comes out as +2.67 (asymmetry 0.16) at Pd. That isn't given as a value, since it's what is left of large parts that cancel, on which our codes have disagreed.", "By Löwdin's projections, As2's p orbital along the axis of Vzz holds 1.37 electrons, and the two across it 1.25 each on average; As3's p orbital along the axis of Vzz holds 1.22 electrons, and the two across it 1.33 each on average; As4's p orbital along the axis of Vzz holds 1.30 electrons, and the two across it 1.31 each on average. These counts move charge from anions to cations, so they compare only between sites with like neighbours, and to about 0.03 electron. In our tests an imbalance of under 0.2 electron followed the gradient poorly.", "The gradient at Ni1, Ni2 and Ni3 is less sure than the known error says. In our repeats of gradients over 0.3 × 10²¹ V/m² that passed our other checks, our DFT code's and VASP's sizes differed by over a quarter at 17 of 48 sites of Ni and 12 of 44 of Ir, against 4% of all others.", "At Hf, Zr1, Zr2, Ni1, Ni2 and Ni3, a coarser mesh of k-points may change the gradient by up to a quarter, or by 0.04 × 10²¹ V/m² where it is small.", "Where the asymmetry is near 1, Vzz's sign and axis say little."]}, "run_times": {"this_property": ["Our DFT code, r²SCAN single point with electric field gradients, 2 runs (11 atoms): 25 s (480 k-points) and 47 s (1,008 k-points) on 16 vCPUs (AMD EPYC).", "Our DFT code, r²SCAN single point (11 atoms, 480 k-points): 44 s on 16 vCPUs (AMD EPYC).", "Together these used 31 vCPU-minutes."]}}